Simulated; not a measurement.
{"formula": "Ca2PdAl", "space_group": "R3m", "property": "electric field gradients and quadrupole couplings", "method": {"name": "r²SCAN+rVV10", "program": "our DFT code", "known_error": "In our tests on 74 crystals, 83 quadrupole couplings of various elements lay typically 10% from the measured ones, and within 25% four times in five, though small ones can be far off."}, "notes": ["The gradients are for atoms at rest. Vzz is the tensor's principal value of largest size. A coupling is the size of eQVzz/h, for the isotope's tabulated quadrupole moment Q (Stone, IAEA, INDC(NDS)-0833, 2021). A site's number counts its element's sites in the structure's order.", "The gradient at Pd is what is left of large parts that cancel. In our repeats of gradients over 0.3 × 10²¹ V/m² that passed our other checks, our DFT code's and VASP's sizes differed by over a quarter at 3 of 36 sites of Pd and 12 of 55 of Pt."], "caution": "Some of these results are doubtful; see the notes after them.", "values": {"sites": {"Ca1": {"Vzz_1e21_V_per_m2": 0.09, "asymmetry": 0.0, "isotope": "43Ca", "quadrupole_coupling_size_MHz": 0.091, "highest_NQR_line_MHz": 0.019}, "Ca2": {"Vzz_1e21_V_per_m2": 0.31, "asymmetry": 0.0, "isotope": "43Ca", "quadrupole_coupling_size_MHz": 0.306, "highest_NQR_line_MHz": 0.066}, "Pd": {"Vzz_1e21_V_per_m2": 3.69, "asymmetry": 0.0, "isotope": "105Pd", "quadrupole_coupling_size_MHz": 58.9, "highest_NQR_line_MHz": 17.7}, "Al": {"Vzz_1e21_V_per_m2": 3.1, "asymmetry": 0.0, "Vzz_axis": "along c", "isotope": "27Al", "quadrupole_coupling_size_MHz": 11.0, "highest_NQR_line_MHz": 3.3}}}, "structure": {"cell": {"a": 4.282, "c": 22.126}, "sites": [["Ca", "3a", 0, 0, 0], ["Ca", "3a", 0, 0, 0.1797], ["Pd", "3a", 0, 0, 0.4222], ["Al", "3a", 0, 0, 0.7569]], "relaxed_in": "r²SCAN+rVV10", "starting_structure": "a calculated one from the Alexandria database"}, "ground_state": {"method": "r²SCAN+rVV10", "program": "our DFT code", "energy_above_hull_meV_per_atom": 90, "magnetic_order": "none"}, "notes_on_the_results": {"notes": ["By Löwdin's projections, Al's p orbital along the axis of Vzz holds 0.92 electrons, and the two across it 0.83 each on average. These counts move charge from anions to cations, so they compare only between sites with like neighbours, and to about 0.03 electron. In our tests an imbalance of under 0.2 electron followed the gradient poorly.", "At Ca1, Ca2 and Pd, a coarser mesh of k-points may change the gradient by up to a quarter, or by 0.04 × 10²¹ V/m² where it is small."]}, "run_times": {"this_property": ["Our DFT code, r²SCAN+rVV10 single point with electric field gradients, 2 runs (4 atoms): 8 s (4,000 k-points) and 20 s (8,788 k-points) on 16 vCPUs.", "Our DFT code, r²SCAN+rVV10 single point (4 atoms, 2,048 k-points): 40 s on 4 vCPUs (Intel Xeon).", "Together these used 10 vCPU-minutes."]}}